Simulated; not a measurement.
{"material": "amorphous Ge₀.₈Al₀.₂O₁.₉ on GaN", "family": "amorphous insulators on GaN and silicon carbide", "design": {"channel": "GaN", "host": "Ge", "guest": "Al", "share": 0.2, "nitrogen": 0}, "what": "one cell of amorphous Ge₀.₈Al₀.₂O₁.₉", "formula": "Al8Ge32O76", "method": "Quenched from the melt with the learned potential PET-MAD, which also gave the vibrations, and relaxed with its cell in r²SCAN (our DFT code). The gap with vibrations is from one snapshot, so its difference from the gap at rest is noisy. A gap is at Γ. It passes over one filled level for every 20 anions, and up to as many empty ones that are spread over fewer than ten atoms. The optical permittivity is from r²SCAN in VASP.", "check_against_measurements": {"summary": "Barriers for holes were compared with 18 photoemission values from three groups, mostly of simple oxides on GaN. A change of insulator within one group's values was 0.63 eV off, against 1.03 eV for predicting no change, but among the metal oxides alone it was hardly better than predicting no change. Barriers for electrons failed the same check (1.6 eV off, no better than no change), and oxynitrides, the interface's own dipole and the other properties are unchecked.", "properties": {"barrier for holes": {"bar": "missed, with an error in a change of 0.63 eV, where 0.5 was allowed and predicting no change gives 1.03", "least_change_taken_as_resolved": "0.65 eV"}}, "failed": {"barrier for electrons": "an error in a change of 1.63 eV, against a bar of 0.50 and 1.60 for predicting no change"}}, "known_limit": "Against 12 measured cases on GaN and SiC, ten of this method's conduction edges were within about 0.8 eV, as often high as low. MgO's was about 3 eV too low, and that of an oxide of Al and Ti 1.5 eV too high. So a change in the barrier for electrons between insulators was no better than predicting none.", "caveats": ["By our own rule, a cell is partly crystallised if its cations' strongest Bragg peak is over half a perfect crystal's. Glassy ones have 0.15 to 0.4 of it, and some lie between.", "The hybrid's gaps of these glasses can miss those of real films by about 2 eV either way. Silica's is 9.9 eV against a measured 8.9 (Afanas'ev and Stesmans, 2000), and MgO's barriers on GaN are 2.3 eV for holes and 0.1 for electrons, against a measured 1.2 and 2.8 (Supardan and colleagues, 2019)."], "quench_ps": 14.4, "partly_crystallised": false, "density_g_cm3": 3.301, "optical_permittivity_zz": 2.521, "gap_ev": {"r2scan": 3.611, "hse06": 4.805, "dielectric_dependent_pbe0": 7.126, "dielectric_dependent_pbe0_with_vibrations": 6.925}, "cations": {"Al": {"anions_around": 4.125, "median_bond_angstrom": 1.769}, "Ge": {"anions_around": 4.125, "median_bond_angstrom": 1.751}}, "largest_force_left_ev_angstrom": 0.024, "structure_from_learned_potential": {"lattice_angstrom": [[12.421, 0.0, 0.0], [0.0, 12.421, 0.0], [0.0, 0.0, 12.421]], "sites_fractional": [["Al", 0.1752, 0.1556, 0.6574], ["O", 0.4146, 0.4392, 0.7252], ["O", 0.8731, 0.4536, 0.7273], ["O", 0.243, 0.9609, 0.8646], ["O", 0.2762, 0.0582, 0.6548], ["O", 0.3836, 0.878, 0.2142], ["Ge", 0.999, 0.1595, 0.9322], ["Al", 0.9549, 0.2763, 0.1377], ["O", 0.17, 0.6006, 0.5026], ["Ge", 0.5834, 0.1564, 0.6443], ["O", 0.2785, 0.0742, 0.1945], ["O", 0.0822, 0.2641, 0.9069], ["Ge", 0.6163, 0.1427, 0.0837], ["Ge", 0.7417, 0.8592, 0.93], ["O", 0.1728, 0.237, 0.3103], ["O", 0.5372, 0.2615, 0.7224], ["O", 0.3842, 0.7976, 0.9719], ["Ge", 0.4014, 0.077, 0.4629], ["O", 0.7837, 0.5102, 0.9275], ["O", 0.4457, 0.9228, 0.7808], ["Ge", 0.3615, 0.5703, 0.6958], ["Al", 0.2484, 0.3931, 0.771], ["O", 0.9196, 0.2562, 0.6214], ["O", 0.4051, 0.1251, 0.8346], ["Al", 0.7838, 0.198, 0.9245], ["Ge", 0.348, 0.6767, 0.9206], ["O", 0.1901, 0.9079, 0.0781], ["O", 0.6402, 0.4753, 0.7473], ["O", 0.4149, 0.6227, 0.5784], ["O", 0.4964, 0.2062, 0.044], ["O", 0.2054, 0.6476, 0.9044], ["O", 0.8127, 0.8856, 0.0489], ["O", 0.3124, 0.9733, 0.4301], ["O", 0.3479, 0.2047, 0.4662], ["Ge", 0.2288, 0.5148, 0.0148], ["Ge", 0.5406, 0.9329, 0.6682], ["O", 0.5936, 0.0302, 0.1671], ["O", 0.2177, 0.387, 0.4709], ["O", 0.088, 0.5014, 0.3161], ["Ge", 0.3759, 0.755, 0.5439], ["Ge", 0.3119, 0.867, 0.3373], ["O", 0.4978, 0.0814, 0.3605], ["Ge", 0.9077, 0.8197, 0.522], ["O", 0.0589, 0.8225, 0.9038], ["O", 0.6663, 0.8655, 0.6561], ["O", 0.4706, 0.8521, 0.5738], ["Ge", 0.5437, 0.3962, 0.6836], ["Al", 0.3316, 0.0211, 0.7725], ["O", 0.0587, 0.0986, 0.7219], ["O", 0.1337, 0.5842, 0.0973], ["Al", 0.1749, 0.2908, 0.0124], ["Ge", 0.0928, 0.4735, 0.1799], ["Ge", 0.3228, 0.9658, 0.1234], ["Ge", 0.6718, 0.3362, 0.489], ["O", 0.002, 0.4582, 0.5347], ["Ge", 0.1159, 0.48, 0.4543], ["O", 0.8626, 0.6588, 0.0811], ["O", 0.0373, 0.0309, 0.9719], ["Ge", 0.1334, 0.9348, 0.9401], ["Ge", 0.8652, 0.7881, 0.1351], ["Ge", 0.0962, 0.904, 0.2048], ["O", 0.6864, 0.2471, 0.1467], ["Ge", 0.3956, 0.1477, 0.9687], ["O", 0.3608, 0.7543, 0.404], ["O", 0.4881, 0.0612, 0.5814], ["O", 0.8935, 0.2114, 0.022], ["O", 0.0401, 0.7786, 0.5043], ["O", 0.7976, 0.7417, 0.4698], ["O", 0.6203, 0.0485, 0.7245], ["O", 0.1287, 0.1802, 0.5274], ["O", 0.0869, 0.2198, 0.1143], ["O", 0.07, 0.6918, 0.7088], ["O", 0.2528, 0.7752, 0.6121], ["O", 0.6679, 0.2042, 0.5438], ["O", 0.8885, 0.8469, 0.6575], ["O", 0.409, 0.6591, 0.7959], ["Ge", 0.2121, 0.2474, 0.4421], ["O", 0.6744, 0.3298, 0.3504], ["O", 0.5589, 0.4026, 0.5433], ["Ge", 0.8991, 0.3926, 0.6023], ["Ge", 0.9298, 0.1381, 0.6936], ["O", 0.6443, 0.9057, 0.3678], ["O", 0.9992, 0.8131, 0.1684], ["O", 0.274, 0.1939, 0.0082], ["O", 0.1792, 0.8403, 0.2978], ["O", 0.9806, 0.4139, 0.1268], ["O", 0.7364, 0.3058, 0.8544], ["O", 0.7293, 0.1094, 0.3296], ["O", 0.3595, 0.5702, 0.0131], ["O", 0.2192, 0.2751, 0.7168], ["O", 0.2279, 0.41, 0.9141], ["O", 0.2322, 0.5231, 0.7154], ["O", 0.7843, 0.4102, 0.5247], ["O", 0.8286, 0.0563, 0.6409], ["Ge", 0.8532, 0.6298, 0.944], ["Ge", 0.6158, 0.0301, 0.3075], ["O", 0.6889, 0.1085, 0.9708], ["O", 0.9837, 0.6093, 0.8939], ["O", 0.7783, 0.7308, 0.881], ["O", 0.6045, 0.8698, 0.9419], ["Ge", 0.7491, 0.2374, 0.2729], ["O", 0.2063, 0.4005, 0.1112], ["Ge", 0.784, 0.9345, 0.6989], ["Ge", 0.0819, 0.6956, 0.8471], ["Ge", 0.7701, 0.8418, 0.3707], ["Al", 0.1535, 0.1401, 0.2142], ["O", 0.8841, 0.2569, 0.2555], ["O", 0.0617, 0.0329, 0.2316], ["O", 0.4093, 0.9999, 0.0139], ["O", 0.8801, 0.9198, 0.4211], ["Al", 0.4719, 0.8953, 0.9226], ["O", 0.7814, 0.7817, 0.2455], ["O", 0.7966, 0.9483, 0.8372], ["Ge", 0.7607, 0.4344, 0.8119], ["Ge", 0.1313, 0.7074, 0.5838], ["O", 0.8903, 0.1512, 0.835]]}, "structure_after_r2scan": {"lattice_angstrom": [[12.193, -0.216, 0.246], [-0.216, 12.731, 0.002], [0.246, 0.002, 12.182]], "sites_fractional": [["Al", 0.1901, 0.1733, 0.6604], ["O", 0.422, 0.4576, 0.7247], ["O", 0.8849, 0.4283, 0.7476], ["O", 0.2353, 0.9717, 0.8486], ["O", 0.2926, 0.0715, 0.6402], ["O", 0.3725, 0.8866, 0.211], ["Ge", 0.0036, 0.158, 0.9093], ["Al", 0.9529, 0.2555, 0.1365], ["O", 0.1894, 0.5983, 0.4942], ["Ge", 0.5885, 0.1702, 0.6551], ["O", 0.2749, 0.0776, 0.1832], ["O", 0.0877, 0.267, 0.902], ["Ge", 0.616, 0.1274, 0.094], ["Ge", 0.7416, 0.8546, 0.9227], ["O", 0.1738, 0.2344, 0.3087], ["O", 0.5241, 0.2726, 0.7223], ["O", 0.3717, 0.8083, 0.9695], ["Ge", 0.3743, 0.0684, 0.4941], ["O", 0.7732, 0.5077, 0.9374], ["O", 0.4502, 0.9329, 0.7771], ["Ge", 0.3704, 0.5864, 0.6924], ["Al", 0.2654, 0.4058, 0.7668], ["O", 0.9238, 0.2545, 0.6041], ["O", 0.4116, 0.129, 0.8277], ["Al", 0.7819, 0.1896, 0.926], ["Ge", 0.3407, 0.6854, 0.9235], ["O", 0.179, 0.9126, 0.0712], ["O", 0.6525, 0.4691, 0.7511], ["O", 0.4285, 0.646, 0.5749], ["O", 0.5031, 0.196, 0.05], ["O", 0.1983, 0.6522, 0.9037], ["O", 0.8124, 0.8818, 0.0418], ["O", 0.2724, 0.9766, 0.445], ["O", 0.3548, 0.2003, 0.4597], ["Ge", 0.2232, 0.5145, 0.0173], ["Ge", 0.5497, 0.9524, 0.6609], ["O", 0.5872, 0.0189, 0.1809], ["O", 0.2373, 0.3879, 0.4593], ["O", 0.0803, 0.486, 0.3241], ["Ge", 0.3785, 0.7704, 0.5404], ["Ge", 0.3005, 0.8837, 0.3414], ["O", 0.4619, 0.0305, 0.3764], ["Ge", 0.9078, 0.7989, 0.5106], ["O", 0.055, 0.8233, 0.8927], ["O", 0.6712, 0.8827, 0.6395], ["O", 0.4601, 0.8792, 0.572], ["Ge", 0.5487, 0.4032, 0.6836], ["Al", 0.3399, 0.0263, 0.7656], ["O", 0.0675, 0.1207, 0.7336], ["O", 0.1167, 0.5714, 0.0992], ["Al", 0.178, 0.2917, 0.0096], ["Ge", 0.0817, 0.4597, 0.1846], ["Ge", 0.3146, 0.967, 0.1169], ["Ge", 0.6925, 0.349, 0.4955], ["O", 0.0306, 0.4563, 0.56], ["Ge", 0.133, 0.4763, 0.4559], ["O", 0.8465, 0.6596, 0.0851], ["O", 0.0308, 0.0324, 0.9575], ["Ge", 0.1259, 0.9366, 0.9321], ["Ge", 0.8517, 0.7875, 0.1344], ["Ge", 0.0829, 0.9064, 0.2083], ["O", 0.6859, 0.2295, 0.1598], ["Ge", 0.4028, 0.1503, 0.9655], ["O", 0.3589, 0.7746, 0.4], ["O", 0.4998, 0.0745, 0.5842], ["O", 0.8972, 0.2014, 0.0135], ["O", 0.0357, 0.7456, 0.4905], ["O", 0.7852, 0.7305, 0.4686], ["O", 0.6323, 0.0627, 0.7268], ["O", 0.1355, 0.1909, 0.5336], ["O", 0.0901, 0.2148, 0.1114], ["O", 0.0634, 0.6803, 0.704], ["O", 0.249, 0.7743, 0.612], ["O", 0.6904, 0.2287, 0.5693], ["O", 0.8935, 0.8364, 0.6474], ["O", 0.4124, 0.6705, 0.7981], ["Ge", 0.2233, 0.2503, 0.4365], ["O", 0.7003, 0.3301, 0.356], ["O", 0.5734, 0.4133, 0.5413], ["Ge", 0.9135, 0.3904, 0.6118], ["Ge", 0.9382, 0.143, 0.6806], ["O", 0.6366, 0.9, 0.3867], ["O", 0.9869, 0.8138, 0.17], ["O", 0.2856, 0.2094, 1.0], ["O", 0.1678, 0.8462, 0.2973], ["O", 0.9684, 0.3925, 0.1406], ["O", 0.7242, 0.2991, 0.8746], ["O", 0.6951, 0.1097, 0.3616], ["O", 0.351, 0.5829, 0.0185], ["O", 0.2462, 0.2857, 0.7147], ["O", 0.2319, 0.4178, 0.9113], ["O", 0.2395, 0.5307, 0.7096], ["O", 0.8067, 0.4253, 0.5304], ["O", 0.8573, 0.0456, 0.6225], ["Ge", 0.841, 0.6288, 0.9462], ["Ge", 0.5944, 0.0163, 0.3258], ["O", 0.6908, 0.0935, 0.9771], ["O", 0.9753, 0.6109, 0.8967], ["O", 0.7715, 0.726, 0.8783], ["O", 0.6021, 0.8661, 0.9354], ["Ge", 0.7479, 0.2188, 0.2863], ["O", 0.2017, 0.3995, 0.112], ["Ge", 0.7988, 0.9316, 0.6861], ["Ge", 0.077, 0.6956, 0.8438], ["Ge", 0.7583, 0.8331, 0.3746], ["Al", 0.1503, 0.1386, 0.213], ["O", 0.8859, 0.214, 0.2576], ["O", 0.0532, 0.0331, 0.2327], ["O", 0.4071, 0.0034, 0.0052], ["O", 0.8847, 0.8988, 0.4104], ["Al", 0.471, 0.8991, 0.9183], ["O", 0.756, 0.7853, 0.242], ["O", 0.804, 0.942, 0.8273], ["Ge", 0.7608, 0.4224, 0.8271], ["Ge", 0.1329, 0.6961, 0.5772], ["O", 0.8849, 0.1557, 0.8209]]}, "run_times": ["r²SCAN and HSE06 on the channel's crystal in our DFT code (4 atoms): 11 s on 16 vCPUs (Intel Xeon).", "melt, quench and vibrations of the glass with PET-MAD, 6 runs (116 atoms): 2,200 to 2,791 s each on 4 vCPUs (AMD EPYC).", "r²SCAN relaxation of the glass in our DFT code, 6 runs (116 atoms): 243 to 450 s each on 16 vCPUs (Intel Xeon).", "levels of the glass in our DFT code, once with HSE06 and twice with dielectric-dependent PBE0, 6 runs (116 atoms): 543 to 1,738 s each on 16 vCPUs (Intel Xeon).", "melt and quench of the insulator on the channel with PET-MAD, 10 runs (293 atoms): 981 to 2,770 s each on 16 vCPUs (AMD EPYC, Intel Xeon).", "r²SCAN relaxation of the stack in our DFT code, 10 runs (383 atoms): 373 to 1,180 s each on 16 vCPUs (Intel Xeon)."]}